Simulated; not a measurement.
{"material": "PtSTe on PtTe₂", "family": "stacked monolayers of transition-metal dichalcogenides", "design": {"first": "PtTe2", "second": "PtSTe"}, "what": "The band offsets of one monolayer on another. The barrier for an electron is the second sheet's conduction edge less the first's, and for a hole the first's valence edge less the second's. Where a sheet's two faces are of different elements, the one named last faces the other sheet. A polar sheet's free structure may be given either way up. No sheet's stability was tested. Structures are Cartesian, in Å.", "method": "Each free sheet is relaxed in r²SCAN+rVV10 within its structure type, after a rough relaxation in PBEsol. Its band edges against the vacuum are HSE06's, with r²SCAN's shift by spin–orbit coupling. A slightly strained common cell, relaxed in r²SCAN+rVV10, adds the dipole that joining makes. It stands for a twisted or incommensurate stack, on which the spacing and binding depend. The sheets' mixing of states and screening of each other are left out, as are excitons, and an alloy is one ordered cell. All is in VASP, without spin polarisation.", "check_against_measurements": {"summary": "Five measured barriers for electrons, all between dichalcogenides of Mo, W or Pt, were missed by 0.07 eV on average, and the difference between two that share a sheet by 0.13 eV, against 0.29 for predicting no change. Three are differences of excitons' energies that neglect their binding, so are probably too small (Baranowski 2017, Catanzaro 2023, Zhao 2024), one is converted from a valence offset (Li 2021, with Goryca 2019's gaps), and the only one from tunnelling spectra was missed by 0.26 eV (Zhang 2025). No polar sheet, no sheet of Zr, Hf or Pd, and no gap or binding energy was checked.", "properties": {"barrier for electrons": {"bar": "missed, with only five measured junctions and four independent changes, where it asks for six of each (their error in a change was 0.13 eV, against 0.29 for predicting none)", "least_change_taken_as_resolved": "0.3 eV"}}, "failed": {"barrier for holes": "an error in a change of 1.12 eV, against a bar of 0.35 and 1.07 for predicting no change, mostly through three doubtful measurements among nine"}}, "caution": "Some of these results are doubtful; see the notes after them.", "first": {"name": "PtTe2", "formula": "PtTe2", "structure_type": "octahedra, like CdI₂", "edges_against_the_facing_vacuum_eV": {"r2SCAN": {"valence": -4.886, "conduction": -4.085}, "HSE06": {"valence": -4.987, "conduction": -3.945}, "HSE06_with_spin_orbit_shift": {"valence": -4.587, "conduction": -3.94}}, "edges_in_this_cell's_zone": ["Γ", "0.79 Å⁻¹ from Γ"], "gap_eV": 0.646, "least_direct_gap_eV": 1.376, "vacuum_rise_from_far_to_facing_side_eV": 0.0, "before_relaxing": {"symbols": ["Te", "Pt", "Te"], "cell": [[3.9182, 0.0, 0.0], [-1.9591, 3.393261, 0.0], [0.0, 0.0, 17.092035]], "positions": [[0.0, 2.262174, 7.0], [0.0, 0.0, 8.546017], [1.9591, 1.131087, 10.092035]]}, "relaxed": {"symbols": ["Te", "Pt", "Te"], "cell": [[3.96068, 0.0, 0.0], [-1.98034, 3.43005, 0.0], [0.0, 0.0, 16.809308]], "positions": [[-0.0, 2.2867, 7.0], [-0.0, 0.0, 8.404654], [1.98034, 1.14335, 9.809308]]}}, "second": {"name": "PtSTe", "formula": "PtTeS", "structure_type": "octahedra, like CdI₂", "edges_against_the_facing_vacuum_eV": {"r2SCAN": {"valence": -4.989, "conduction": -3.911}, "HSE06": {"valence": -5.158, "conduction": -3.717}, "HSE06_with_spin_orbit_shift": {"valence": -4.976, "conduction": -3.746}}, "edges_in_this_cell's_zone": ["Γ", "K"], "gap_eV": 1.23, "least_direct_gap_eV": 1.786, "vacuum_rise_from_far_to_facing_side_eV": -1.621, "before_relaxing": {"symbols": ["S", "Pt", "Te"], "cell": [[3.4463, 0.0, 0.0], [-1.72315, 2.984583, 0.0], [0.0, 0.0, 17.243592]], "positions": [[-0.0, 1.989722, 7.0], [0.0, 0.0, 8.359818], [1.72315, 0.994861, 10.243592]]}, "relaxed": {"symbols": ["S", "Pt", "Te"], "cell": [[3.755893, 0.0, 0.0], [-1.877947, 3.252699, 0.0], [0.0, 0.0, 16.6527]], "positions": [[-0.0, 2.168466, 7.0], [-0.0, 0.0, 8.208981], [1.877947, 1.084233, 9.6527]]}}, "alignment": "type I, with both carriers lowest in PtTe₂", "barriers_from_first_into_second_eV": {"electron": 0.077, "hole": 0.507}, "stack": {"principal_strains": [[-0.0065, -0.0065], [0.0066, 0.0066]], "spacing_A": 3.763, "rigid_binding_meV_per_A2": 14.81, "rise_of_second_sheet_by_the_dipole_eV": -0.118, "before_relaxing": {"symbols": ["Te", "Pt", "Te", "Te", "Pt", "Te", "Te", "Pt", "Te", "Te", "Pt", "Te", "Te", "Pt", "Te", "Te", "Pt", "Te", "Te", "Pt", "Te", "Te", "Pt", "Te", "Te", "Pt", "Te", "Te", "Pt", "Te", "Te", "Pt", "Te", "Te", "Pt", "Te", "S", "Pt", "Te", "S", "Pt", "Te", "S", "Pt", "Te", "S", "Pt", "Te", "S", "Pt", "Te", "S", "Pt", "Te", "S", "Pt", "Te", "S", "Pt", "Te", "S", "Pt", "Te", "S", "Pt", "Te", "S", "Pt", "Te", "S", "Pt", "Te", "S", "Pt", "Te"], "cell": [[13.631423, 0.0, 0.0], [-6.815711, 11.805159, 0.0], [0.0, 0.0, 23.044008]], "positions": [[-1.135952, 9.837632, 7.0], [-3.407855, 9.837632, 8.404654], [-2.271904, 7.870106, 9.809308], [-1.135952, 5.902579, 7.0], [-3.407856, 5.902579, 8.404654], [-2.271904, 3.935053, 9.809308], [2.271904, 7.870106, 7.0], [0.0, 7.870106, 8.404654], [1.135952, 5.902579, 9.809308], [5.67976, 9.837632, 7.0], [3.407856, 9.837632, 8.404654], [4.543808, 7.870106, 9.809308], [2.271904, 3.935053, 7.0], [0.0, 3.935053, 8.404654], [1.135952, 1.967526, 9.809308], [5.67976, 5.902579, 7.0], [3.407856, 5.902579, 8.404654], [4.543808, 3.935053, 9.809308], [-4.543807, 7.870106, 7.0], [6.815712, 7.870106, 8.404654], [7.951664, 5.902579, 9.809308], [2.271904, 0.0, 7.0], [0.0, 0.0, 8.404654], [-5.679759, 9.837632, 9.809308], [5.67976, 1.967526, 7.0], [3.407856, 1.967526, 8.404654], [4.543808, 0.0, 9.809308], [9.087616, 3.935053, 7.0], [6.815712, 3.935053, 8.404654], [7.951664, 1.967526, 9.809308], [9.087615, 0.0, 7.0], [6.815712, 0.0, 8.404654], [1.135952, 9.837632, 9.809308], [-1.135952, 1.967526, 7.0], [10.223567, 1.967526, 8.404654], [11.359519, 0.0, 9.809308], [9.747139, 1.380786, 16.044008], [11.319996, 2.894267, 14.835027], [9.222853, 3.499661, 13.391308], [7.125711, 4.105053, 16.044008], [8.698568, 5.618535, 14.835027], [6.601426, 6.223928, 13.391308], [6.07714, 0.472697, 16.044008], [7.649997, 1.986178, 14.835027], [5.552855, 2.591572, 13.391308], [4.504284, 6.829321, 16.044008], [6.077141, 8.342802, 14.835027], [3.979998, 8.948195, 13.391308], [3.455713, 3.196964, 16.044008], [5.02857, 4.710446, 14.835027], [2.931427, 5.315839, 13.391308], [-4.408569, 11.369766, 16.044008], [3.979999, 1.078089, 14.835027], [1.882856, 1.683482, 13.391308], [1.882857, 9.553588, 16.044008], [3.455713, 11.06707, 14.835027], [1.358571, 11.672463, 13.391308], [0.834286, 5.921231, 16.044008], [2.407142, 7.434713, 14.835027], [0.31, 8.040106, 13.391308], [-0.214286, 2.288875, 16.044008], [1.358571, 3.802357, 14.835027], [-0.738571, 4.40775, 13.391308], [5.552855, 10.461677, 16.044008], [0.31, 0.17, 14.835027], [11.844281, 0.775393, 13.391308], [-1.787142, 8.645499, 16.044008], [-0.214285, 10.15898, 14.835027], [-2.311428, 10.764374, 13.391308], [10.79571, 5.013142, 16.044008], [-1.262856, 6.526624, 14.835027], [-3.359999, 7.132017, 13.391308], [8.174283, 7.73741, 16.044008], [-3.884284, 9.250891, 14.835027], [7.649997, 9.856285, 13.391308]]}, "relaxed": {"symbols": ["Te", "Pt", "Te", "Te", "Pt", "Te", "Te", "Pt", "Te", "Te", "Pt", "Te", "Te", "Pt", "Te", "Te", "Pt", "Te", "Te", "Pt", "Te", "Te", "Pt", "Te", "Te", "Pt", "Te", "Te", "Pt", "Te", "Te", "Pt", "Te", "Te", "Pt", "Te", "S", "Pt", "Te", "S", "Pt", "Te", "S", "Pt", "Te", "S", "Pt", "Te", "S", "Pt", "Te", "S", "Pt", "Te", "S", "Pt", "Te", "S", "Pt", "Te", "S", "Pt", "Te", "S", "Pt", "Te", "S", "Pt", "Te", "S", "Pt", "Te", "S", "Pt", "Te"], "cell": [[13.631423, 0.0, 0.0], [-6.815711, 11.805159, 0.0], [0.0, 0.0, 23.231504]], "positions": [[-1.131499, 9.83713, 7.002265], [-3.40391, 9.839332, 8.421395], [-2.262061, 7.874578, 9.840929], [-1.135028, 5.905431, 7.001011], [10.224957, 5.90327, 8.425423], [11.35701, 3.93488, 9.844912], [2.270901, 7.867405, 7.0], [0.001838, 7.870651, 8.423513], [1.132997, 5.904425, 9.847168], [5.678211, 9.834779, 7.003666], [3.40687, 9.833897, 8.422776], [4.545641, 7.860905, 9.839146], [2.269026, 3.937395, 7.002182], [-0.003056, 3.937548, 8.422871], [1.125665, 1.973694, 9.831029], [5.677717, 5.900523, 7.005302], [3.406682, 5.901169, 8.42412], [4.540276, 3.940094, 9.845744], [-4.541123, 7.869851, 7.00444], [6.817054, 7.866867, 8.42261], [7.96052, 5.900804, 9.842929], [2.272519, 0.001465, 7.00428], [-0.002004, 7.1e-05, 8.420603], [7.957972, 9.836696, 9.822856], [5.679913, 1.967839, 7.007697], [3.40692, 1.970544, 8.423542], [4.544623, 0.009883, 9.836384], [9.087907, 3.93604, 7.008214], [6.815893, 3.934619, 8.428064], [7.94981, 1.966495, 9.848845], [9.087894, -0.002036, 7.005788], [6.817205, 0.000765, 8.426098], [1.136549, 9.833612, 9.846077], [12.493523, 1.970042, 7.004347], [10.221686, 1.967392, 8.426346], [11.352591, -0.010223, 9.833679], [9.748191, 1.385779, 16.230407], [11.319522, 2.899833, 15.029664], [9.22102, 3.501715, 13.596316], [7.124697, 4.102885, 16.228714], [8.695488, 5.618069, 15.029162], [6.593917, 6.223303, 13.60169], [6.08314, 0.470592, 16.229961], [7.651294, 1.986646, 15.029369], [5.557535, 2.586524, 13.598292], [4.500154, 6.823973, 16.227429], [6.072461, 8.340438, 15.033987], [3.975316, 8.956664, 13.603476], [3.45715, 3.194435, 16.229797], [5.027726, 4.70775, 15.027449], [2.935153, 5.314836, 13.594432], [-4.405582, 11.368756, 16.231504], [3.983927, 1.076208, 15.033874], [1.894115, 1.679771, 13.613832], [1.885012, 9.554647, 16.224113], [3.455732, 11.070005, 15.02991], [1.35999, 11.677457, 13.597145], [0.833656, 5.922231, 16.225067], [2.405446, 7.433223, 15.023566], [0.307978, 8.038859, 13.592767], [-0.216083, 2.293582, 16.228264], [1.359931, 3.803717, 15.028283], [-0.734088, 4.409259, 13.59773], [5.552188, 10.462089, 16.230076], [0.310947, 0.171579, 15.036692], [11.848368, 0.786459, 13.611457], [-1.784192, 8.645189, 16.225493], [-0.211247, 10.157652, 15.026413], [-2.310803, 10.755273, 13.608537], [-2.83951, 5.017289, 16.228854], [-1.262781, 6.52701, 15.025685], [-3.368238, 7.125806, 13.602955], [8.169359, 7.734823, 16.230264], [-3.884294, 9.247908, 15.034751], [7.644184, 9.855336, 13.622834]]}}, "notes_on_the_results": {"warnings": ["One barrier is too near zero for this method to settle the type of alignment."]}, "run_times": ["r²SCAN+rVV10 relaxation of a free sheet in VASP, on 8×8 k-points, 2 runs (3 atoms): 242 to 341 s each on 16 vCPUs (AMD EPYC, Intel Xeon).", "r²SCAN and HSE06 bands of a free sheet in VASP, on 12×12 k-points, 2 runs (3 atoms): 122 to 158 s each on 16 vCPUs (AMD EPYC, Intel Xeon).", "r²SCAN bands of a free sheet with spin–orbit coupling in VASP, on 24×24 k-points, 2 runs (3 atoms): 163 to 206 s each on 16 vCPUs (Intel Xeon).", "r²SCAN+rVV10 search for the stack's spacing in VASP, on 2×2 k-points (75 atoms): 1,565 s on 60 vCPUs (AMD EPYC).", "r²SCAN+rVV10 relaxation of the stack in VASP, on 2×2 k-points (75 atoms): 1,481 s on 60 vCPUs (AMD EPYC).", "r²SCAN+rVV10 energy and dipole of the stack in VASP, on 2×2 k-points (75 atoms): 909 s on 60 vCPUs (AMD EPYC).", "r²SCAN+rVV10 energy and dipole of the stack's lower sheet in VASP, on 2×2 k-points (36 atoms): 409 s on 60 vCPUs (AMD EPYC).", "r²SCAN+rVV10 energy and dipole of the stack's upper sheet in VASP, on 2×2 k-points (39 atoms): 361 s on 60 vCPUs (AMD EPYC)."]}